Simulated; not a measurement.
{"formula": "BaAg2IrF8", "space_group": "P2/m", "property": "phonon spectrum", "method": {"name": "harmonic phonons by finite displacements in r²SCAN", "program": "Our DFT code for the forces and phonopy 4.13 for the interpolation, with our own scripts for the force constants and sums", "known_error": "In our tests of r²SCAN, 11 of 136 crystals with a measured structure had an imaginary mode, and in 7 crystals whose lowest mode was at 20i to 73i cm⁻¹, VASP's lay within 9 cm⁻¹ of it."}, "notes": ["The force constants are from frozen waves at 8 distinct wavevectors, on a superlattice that is at least 8 Å across.", "The zone's boundary is listed only where a wave doubles the cell.", "The dispersion's lines are in the reciprocal axes of the conventional cell, and run from Γ up to the wave that doubles the primitive cell. A point with * is interpolated, which is least sure for the lowest branches, and can make a real mode imaginary. On a superlattice under 10 Å across, a low mode with * can be off by half or more, as one was in our test of HfVGe. Without the LO–TO splitting, its longitudinal modes may be too low at ζ = 0, and any interpolated point is less sure.", "A negative frequency is an imaginary one.", "Wavevectors q are in the reciprocal axes of the conventional cell.", "The values leave out spin–orbit coupling.", "The remaining notes are on the crystal's structure and ground state.", "The magnetic orders were compared without spin–orbit coupling, which is strong on Ir, and can change which is lowest.", "r²SCAN can choose the wrong magnetic order, or give one to a crystal that really has none."], "caution": "Some of these results are doubtful; see the notes after them.", "values": {"has_imaginary_modes": true, "most_imaginary_frequency_cm-1": -728, "most_imaginary_at": "q = (1/2, 1/2, 0)", "highest_frequency_cm-1": 619, "optical_frequencies_at_gamma_cm-1": [-724, 43, 44, 59, 72, 77, 87, 92, 97, 108, 125, 128, 163, 166, 169, 203, 204, 208, 216, 246, 247, 248, 256, 263, 277, 299, 305, 330, 504, 532, 536, 555, 565], "frequencies_at_zone_boundary_cm-1": {"q = (1/2, 1/2, 0)": [-728, 45, 47, 49, 50, 52, 62, 67, 78, 95, 99, 100, 109, 112, 138, 154, 161, 171, 191, 197, 199, 217, 245, 245, 261, 263, 290, 290, 299, 311, 326, 508, 512, 531, 541, 576], "q = (0, 1/2, 0)": [-706, 23, 27, 37, 37, 54, 58, 62, 77, 82, 99, 100, 112, 124, 124, 154, 156, 181, 188, 204, 207, 216, 233, 245, 249, 254, 267, 277, 304, 307, 335, 505, 525, 555, 559, 561], "q = (1/2, 0, 0)": [-704, 42, 43, 45, 51, 52, 59, 72, 81, 82, 93, 101, 107, 128, 143, 160, 162, 171, 188, 190, 196, 224, 241, 245, 253, 284, 287, 288, 295, 309, 321, 511, 513, 522, 542, 574], "q = (1/2, 1/2, 1/2)": [-636, 26, 48, 58, 69, 71, 73, 81, 81, 88, 90, 91, 109, 113, 132, 176, 181, 194, 194, 207, 222, 232, 235, 236, 243, 253, 276, 292, 294, 299, 330, 502, 521, 522, 553, 556], "q = (1/2, 0, 1/2)": [-631, 28, 36, 54, 62, 70, 73, 74, 85, 93, 93, 94, 125, 125, 135, 170, 175, 190, 198, 201, 218, 224, 237, 239, 251, 256, 284, 287, 290, 298, 326, 506, 514, 522, 552, 556], "q = (0, 0, 1/2)": [-276, 16, 34, 36, 45, 48, 62, 67, 69, 74, 79, 104, 127, 128, 136, 175, 176, 194, 198, 216, 218, 234, 235, 241, 265, 272, 284, 288, 297, 303, 323, 514, 516, 517, 541, 583], "q = (0, 1/2, 1/2)": [-187, 18, 37, 46, 47, 48, 62, 67, 73, 80, 96, 104, 109, 116, 134, 177, 181, 195, 210, 219, 227, 235, 237, 239, 253, 264, 271, 283, 302, 317, 323, 510, 513, 528, 541, 584]}, "dispersion_cm-1": {"(ζ, 0, 0)": {"ζ = 0": [-724, 0, 0, 0, 43, 44, 59, 72, 77, 87, 92, 97, 108, 125, 128, 163, 166, 169, 203, 204, 208, 216, 246, 247, 248, 256, 263, 277, 299, 305, 330, 504, 532, 536, 555, 565], "ζ = 1/4*": [-714, 21, 24, 45, 45, 58, 69, 72, 81, 86, 94, 97, 104, 127, 128, 164, 167, 178, 178, 189, 205, 226, 243, 245, 260, 268, 271, 282, 299, 313, 320, 505, 527, 527, 546, 571], "ζ = 1/2": [-704, 42, 43, 45, 51, 52, 59, 72, 81, 82, 93, 101, 107, 128, 143, 160, 162, 171, 188, 190, 196, 224, 241, 245, 253, 284, 287, 288, 295, 309, 321, 511, 513, 522, 542, 574]}, "(0, ζ, 0)": {"ζ = 0": [-724, 0, 0, 0, 43, 44, 59, 72, 77, 87, 92, 97, 108, 125, 128, 163, 166, 169, 203, 204, 208, 216, 246, 247, 248, 256, 263, 277, 299, 305, 330, 504, 532, 536, 555, 565], "ζ = 1/4*": [-715, 12, 16, 36, 40, 49, 58, 59, 80, 83, 97, 99, 117, 117, 128, 157, 160, 175, 198, 204, 208, 216, 240, 247, 248, 254, 265, 277, 302, 305, 333, 505, 526, 549, 555, 564], "ζ = 1/2": [-706, 23, 27, 37, 37, 54, 58, 62, 77, 82, 99, 100, 112, 124, 124, 154, 156, 181, 188, 204, 207, 216, 233, 245, 249, 254, 267, 277, 304, 307, 335, 505, 525, 555, 559, 561]}, "(0, 0, ζ)": {"ζ = 0": [-724, 0, 0, 0, 43, 44, 59, 72, 77, 87, 92, 97, 108, 125, 128, 163, 166, 169, 203, 204, 208, 216, 246, 247, 248, 256, 263, 277, 299, 305, 330, 504, 532, 536, 555, 565], "ζ = 1/4*": [-563, 15, 38, 39, 45, 47, 54, 69, 71, 81, 93, 101, 115, 127, 146, 171, 171, 196, 196, 207, 214, 225, 233, 244, 251, 265, 267, 280, 300, 303, 320, 508, 527, 545, 546, 577], "ζ = 1/2": [-276, 16, 34, 36, 45, 48, 62, 67, 69, 74, 79, 104, 127, 128, 136, 175, 176, 194, 198, 216, 218, 234, 235, 241, 265, 272, 284, 288, 297, 303, 323, 514, 516, 517, 541, 583]}}, "density_of_states": {"bin_width_cm-1": 40, "percent_of_modes": [4, 17, 12, 5, 12, 9, 11, 9, 2, 0, 0, 0, 5, 6, 3, 0], "percent_imaginary": 3.7}, "mean_frequency_cm-1": null, "zero_point_energy_meV_per_atom": null, "vibrational_entropy_J_per_K_mol_atoms": null, "isochoric_heat_capacity_J_per_K_mol_atoms": null}, "structure": {"cell": {"a": 4.441, "b": 7.729, "c": 5.526, "beta": 97.59}, "sites": [["Ag", "2i", 0, 0.2521, 0], ["Ba", "1g", 0.5, 0, 0.5], ["Ir", "1h", 0.5, 0.5, 0.5], ["F", "2m", 0.0359, 0, 0.7587], ["F", "2n", 0.1223, 0.5, 0.2837], ["F", "4o", 0.4007, 0.3102, 0.7136]], "relaxed_in": "r²SCAN", "starting_structure": "a calculated one from the Alexandria database"}, "ground_state": {"method": "r²SCAN", "program": "our DFT code", "energy_above_hull_meV_per_atom": 67, "magnetic_order": "antiferromagnetic"}, "notes_on_the_results": {"notes": ["With so small a gap the electrons are smeared by 0.15 eV, as a metal's are, which can put some of them across it.", "The band gap in r²SCAN is too small for Born charges, so the LO–TO splitting is left out near Γ, and the top of each band of modes may be too low. So may the highest frequency, and any gap between the bands may be too wide or not be real.", "There are imaginary modes at 8 of the 8 wavevectors that were calculated. The lowest calculated mode is 728i cm⁻¹ at q = (1/2, 1/2, 0). It has 100% of its kinetic energy on F. F moves furthest. So the crystal, as calculated, would distort at 0 K.", "The sums over the modes don't count as values, since they need every mode to be real. With every imaginary mode, which is 3.7% of all, taken as a real one of the same size, the sums over the zone give a mean frequency of 228 cm⁻¹, a zero-point energy of 42.4 meV per atom, and at 298 K an entropy of 31.6 and a heat capacity of 21.9 J/(K·mol of atoms). The lowest gap in the spectrum runs from 340 to 463 cm⁻¹.", "In a magnet with a gap, an imaginary mode of over half the spectrum's highest frequency may mean that the electrons' calculated state is itself unstable, or nearly so, to another order of charges or orbitals. Its size may then be far off, and it needn't show that the real crystal distorts.", "The forces are those of its calculated antiferromagnetic order at 0 K.", "The remaining notes are on the crystal's structure and ground state.", "Without a U, the gap in r²SCAN of a compound with moments on an open d shell can be several times too narrow.", "Spin–orbit coupling takes the ground state's largest spin moment from 0.48 to 0.29 μB."]}, "run_times": {"this_property": ["Our DFT code, r²SCAN single point, 104 runs (spin-polarised): from 59 s (24 atoms, 160 k-points) to 8.9 min (48 atoms, 80 k-points) on 16 vCPUs (AMD EPYC), summing to 8.5 h.", "phonopy, phonon spectrum and thermal properties from given force constants (12 atoms): 2 s on 4 vCPUs (AMD EPYC).", "phonopy, phonon density of states from given force constants (12 atoms): 2 s on 4 vCPUs (AMD EPYC).", "phonopy, phonon dispersion from given force constants (12 atoms): 2 s on 4 vCPUs (AMD EPYC).", "Together these used 136 vCPU-hours."]}}